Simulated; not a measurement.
{"formula": "Tm2FeC4", "space_group": "Ibam", "property": "magnetic ground state among collinear orders", "method": {"name": "r²SCAN", "program": "our DFT code", "known_error": "On metals of V to Ni other than oxides and halides in our tests, it told rightly whether a magnet has a net moment or is an antiferromagnet in 82 of 96, made strong magnets' net moments 14% too large on average, and gave moments to 13 of 22 that have no magnetic order. Its competing phases and elements may have used one too. Put on one zero, their energies agreed within 0.13 meV per atom in nine of ten, but about one magnetic run in fifty ended in another state."}, "notes": ["The moments are spins alone, and a site's is that within a sphere whose radius is about 0.4 of its atom's shortest bond.", "Tm is calculated as trivalent, with its 4f electrons held in the core, so their moment and levels are left out. Its PAW file is pslibrary's, regenerated with an added f projector that was set by agreement with VASP."], "caution": "Some of these results are doubtful; see the notes after them.", "structure": {"cell": {"a": 7.413, "b": 9.384, "c": 4.935}, "sites": [["Tm", "8j", 0.1554, 0.3555, 0], ["Fe", "4a", 0, 0, 0.25], ["C", "8j", 0.1601, 0.6298, 0], ["C", "8j", 0.1671, 0.0781, 0]], "relaxed_in": "r²SCAN", "starting_structure": "a calculated one from the Materials Project"}, "values": {"magnetic_order_without_4f_moments": "antiferromagnetic", "kind_of_order_is_decided_in_this_method": true, "net_moment_without_4f_moments_μB_per_formula_unit": 0.0, "site_moments_without_4f_moments_μB": {"Fe": [0.48, -0.48]}, "list_of_orders": [{"order": "the ground state's order (spins opposed in none of the Fe–Fe pairs at 2.47 Å and half at 5.98 Å)", "energy_meV_per_magnetic_atom": -4.3}, {"order": "no moments", "energy_meV_per_magnetic_atom": 0}]}, "ground_state": {"method": "r²SCAN", "program": "our DFT code", "energy_above_hull_meV_per_atom": 0}, "notes_on_the_results": {"notes": ["By their coarse meshes of k-points, the list's energies can be several meV off.", "Spins are parallel out to 4.93 Å, and opposed in half of the Fe–Fe pairs at 5.98 Å and in half at 6.47 Å. The spins form alternating (110) layers, 5.8 Å apart. DFT often gives a metal weak moments, outside its 4f shells, that the real one lacks, so this one's may not be real.", "This is the lowest state found from 15 collinear starts. The list's distances and energies, per Fe, are from rougher runs with fewer k-points, on the structure relaxed from parallel spins. With the two compared states relaxed and with the full k-points, this state lies 6.3 meV per Fe below the state without moments."]}}